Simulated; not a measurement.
{"material": "Zr on β-Ga₂O₃(100)", "family": "contacts to zinc oxide and gallium oxide", "design": {"semiconductor": "beta-Ga2O3", "face": "(100)", "contact": "Zr"}, "name": "Zr on β-Ga₂O₃(100)", "semiconductor": "beta-Ga2O3", "semiconductor_face": "(100)", "contact": "Zr", "contact_structure": "hcp", "contact_space_group": "P6_3/mmc", "spin": "none, so any magnetic order is left out", "terminating_element": null, "segregated_element": null, "method": "Periodic cells of alternating semiconductor and contact, each with two interfaces and its own orientation of the contact, which takes the strain. The learned potential PET-MAD chose each cell's endings and arrangement. The DFT code then relaxed all but the semiconductor's middle in r²SCAN (PAW, 480 eV). A barrier joins r²SCAN's Fermi level to the bulk's HSE06 band edges through the electrostatic potential in that middle. It and the interface energy are means of the cell's two interfaces. The interface energy is against the bulk semiconductor and the strained contact, whose strain energy is the learned potential's, at the chemical potentials given, which are in the middle of any range that is left free, and against the pure element for any added atoms. That with no reservoir has each cell at the potentials that favour it least, of those that the two crystals allow. A relaxation has settled once its forces are under 0.12 eV/Å and the next step promises under 0.03 eV, or once they are under 0.35 eV/Å and two steps have gained under 0.03 eV.", "check_against_measurements": {"summary": "This method failed its comparison with measurements on such contacts. Against published electron barriers of 28 contacts on ZnO and β-Ga₂O₃, it was 0.57 eV off (root mean square), and 0.28 eV too low on average. The difference between two contacts was 0.75 eV off, which is worse than the 0.25 eV of predicting none, as it makes barriers vary with the metal far more than measured ones do. Compounds and interface energies are unchecked. That comparison came before the search was made to favour stoichiometric faces, and a rerun of most of its cases was still worse than predicting none. The calculated gaps of ZnO and β-Ga₂O₃ are only 2.50 and 4.19 eV, against a measured 3.35 (as quoted in Allen's thesis, University of Canterbury, 2008) and 4.88 (as quoted by Mock et al., Physical Review B 96, 245205, 2017), so hole barriers are probably too low. So these values are this method's, and aren't known to be a real contact's.", "properties": {}}, "notes": ["every interface is clean and at 0 K; the search lets the outer 3 to 4 Å of each crystal mix, which for a reactive metal can take up most or all of the contact, as that may be only 11 Å thick", "the search is short and can miss the lowest arrangement, and the barriers have no image lowering or band bending", "the k-mesh is shifted to leave out the zone's centre, so states at a band's very edge aren't sampled; a negative barrier means that the Fermi level lies in the band, and its size is rough", "in choosing the cells, any more or less O than a stoichiometric face has was priced at whichever end of the semiconductor's range of chemical potentials favours it least"], "caution": "Some of these results are doubtful; see the notes after them.", "electron_barrier_eV": 0.15, "hole_barrier_eV": 4.03, "hse06_band_gap_eV": 4.19, "interface_energy_J_per_m2": -5.55, "interface_energy_with_no_reservoir_J_per_m2": -3.58, "values_are": "means over the cells", "cells_without_a_result": 0, "barrier_standard_error_eV": 0.27, "barrier_standard_error_is": "from the 0.27 eV by which such a contact's cells usually scatter", "chemical_potentials_against_the_elements_eV": {"Ga": -2.61, "O": -1.74, "Zr": 0.0}, "cells": [{"contact_face": "(0001)", "contact_strains_percent": [3.4, -6.3], "area_angstrom2": 35.3, "formula": "Ga36O59Zr27", "electron_barrier_eV": 0.15, "hole_barrier_eV": 4.03, "interface_energy_J_per_m2": -5.55, "rough_electron_barriers_at_the_semiconductors_upper_and_lower_faces_from_the_field_in_its_middle_eV": [0.35, -0.04], "k_mesh": [6, 4, 1], "largest_force_eV_per_angstrom": 0.105, "relaxation_settled": true, "thickest_mixed_layer_angstrom": 3.4, "contact_atoms": 27, "contact_atoms_over_3.6_angstrom_from_the_semiconductors": 12, "structure_from_the_learned_potential": {"lattice_angstrom": [[0.0, 5.808, 0.0], [-6.077, 0.0, 0.0], [-0.406, 2.308, 45.847]], "species": ["Zr", "Zr", "Zr", "Zr", "O", "O", "O", "Zr", "Ga", "Zr", "O", "Zr", "Ga", "O", "O", "O", "O", "Ga", "O", "Ga", "Ga", "Ga", "O", "O", "O", "O", "Ga", "Ga", "Ga", "Ga", "O", "O", "O", "O", "O", "O", "O", "O", "Ga", "Ga", "Ga", "Ga", "O", "O", "O", "O", "Ga", "Ga", "Ga", "Ga", "O", "O", "O", "O", "O", "O", "O", "O", "Ga", "Ga", "Ga", "Ga", "O", "O", "O", "O", "Ga", "Ga", "Ga", "Ga", "O", "O", "O", "O", "O", "O", "O", "O", "Ga", "Ga", "Ga", "Ga", "O", "O", "O", "O", "Ga", "Ga", "Ga", "O", "Ga", "O", "O", "O", "O", "O", "Ga", "Zr", "O", "Zr", "O", "O", "Zr", "Zr", "Ga", "O", "Zr", "Zr", "Zr", "Zr", "Zr", "Zr", "Zr", "Zr", "Zr", "Zr", "Zr", "Zr", "Zr", "Zr", "Zr", "Zr"], "cartesian_positions_angstrom": [[-0.452, 2.334, -17.896], [-1.966, 5.297, -17.114], [-5.018, 5.069, -16.94], [-3.435, 2.302, -16.948], [-5.417, 3.012, -16.131], [-3.211, 4.134, -15.77], [-0.59, 5.24, -15.306], [-0.472, 1.528, -15.055], [-3.359, 0.825, -14.625], [-4.44, 3.675, -14.127], [-0.279, 3.092, -13.571], [-1.46, 4.711, -13.352], [-5.083, 0.465, -12.914], [-2.95, 3.34, -12.866], [-4.62, 1.483, -11.16], [-1.381, 4.412, -11.149], [-1.506, 1.728, -11.022], [-3.068, 2.885, -10.957], [-4.605, 4.111, -10.93], [-0.03, 2.929, -10.757], [-1.49, 0.131, -10.046], [-4.557, 5.744, -10.005], [-3.016, 0.05, -9.055], [-6.071, 0.082, -9.008], [-3.04, 2.892, -8.998], [-0.016, 2.894, -8.889], [-4.537, 2.921, -7.878], [-1.557, 2.926, -7.862], [-3.035, 5.76, -7.04], [-0.001, 5.748, -7.038], [-4.547, 4.552, -7.066], [-1.528, 4.545, -7.033], [-4.545, 1.343, -6.92], [-1.531, 1.34, -6.918], [-3.04, 0.15, -5.078], [0.002, 0.149, -5.087], [-3.038, 2.77, -4.931], [0.0, 2.77, -4.931], [-1.519, 1.561, -4.864], [-4.557, 1.561, -4.864], [-3.038, 4.38, -4.054], [0.0, 4.38, -4.054], [-1.519, 4.423, -3.02], [-4.557, 4.423, -3.02], [-1.519, 1.426, -2.931], [-4.557, 1.426, -2.931], [0.0, 1.469, -1.897], [-3.038, 1.469, -1.897], [-1.519, 4.288, -1.087], [-4.557, 4.288, -1.087], [0.0, 3.079, -1.02], [-3.038, 3.079, -1.02], [0.0, 5.69, -0.913], [-3.038, 5.69, -0.913], [-1.519, 4.504, 0.913], [-4.557, 4.504, 0.913], [-1.519, 1.308, 1.02], [-4.557, 1.308, 1.02], [0.0, 0.099, 1.087], [-3.038, 0.099, 1.087], [-1.519, 2.918, 1.897], [-4.557, 2.918, 1.897], [0.0, 2.961, 2.931], [-3.038, 2.961, 2.931], [0.0, 5.772, 3.02], [-3.038, 5.772, 3.02], [-4.557, 0.006, 4.054], [-1.519, 0.006, 4.054], [0.0, 2.826, 4.864], [-3.038, 2.826, 4.864], [-4.557, 1.616, 4.931], [-1.519, 1.616, 4.931], [-4.558, 4.236, 5.072], [-1.52, 4.236, 5.071], [-0.004, 3.047, 6.905], [-3.032, 3.047, 6.914], [-0.002, 5.671, 7.017], [-3.033, 5.662, 7.016], [-4.559, 4.46, 7.025], [-1.514, 4.456, 7.03], [-3.045, 1.464, 7.878], [-0.008, 1.475, 7.885], [-4.566, 1.484, 8.946], [-4.557, 4.345, 8.976], [-1.529, 1.469, 8.967], [-1.491, 4.346, 8.998], [-3.027, 4.285, 9.964], [-6.053, 4.454, 10.008], [-4.544, 1.522, 10.877], [-3.051, 2.739, 10.973], [-1.593, 1.422, 10.896], [-6.058, 0.21, 11.019], [-3.115, 5.83, 11.03], [-6.004, 2.894, 11.032], [-1.498, 4.571, 12.678], [-4.468, 1.185, 12.87], [-0.614, 2.952, 12.873], [-3.282, 5.339, 13.224], [-5.067, 4.282, 13.306], [-0.231, 0.282, 13.403], [-2.028, 0.348, 14.706], [-3.113, 3.926, 14.999], [-5.142, 3.566, 15.365], [-2.019, 2.252, 15.386], [-5.115, 0.74, 16.035], [-0.792, 3.75, 16.602], [-2.467, 5.1, 16.871], [-0.807, 2.144, 18.1], [-3.845, 2.003, 18.187], [-5.49, 4.871, 18.293], [-4.174, 0.55, 20.832], [-2.57, 3.729, 20.131], [-1.09, 0.504, 20.629], [-5.57, 3.467, 20.922], [-4.151, 2.104, 23.442], [-2.667, 4.966, 22.971], [-1.122, 2.183, 23.17], [-5.707, 5.027, 23.632], [-3.93, 0.418, 26.175], [-2.328, 3.581, 25.596], [-0.899, 0.95, 25.986], [-5.151, 3.271, 26.196]]}, "structure_relaxed_in_r2scan": {"lattice_angstrom": [[0.0, 5.808, 0.0], [-6.077, 0.0, 0.0], [-0.268, 2.614, 45.895]], "species": ["Zr", "Zr", "Zr", "Zr", "O", "O", "O", "Zr", "Ga", "Zr", "O", "Zr", "Ga", "O", "O", "O", "O", "Ga", "O", "Ga", "Ga", "Ga", "O", "O", "O", "O", "Ga", "Ga", "Ga", "Ga", "O", "O", "O", "O", "O", "O", "O", "O", "Ga", "Ga", "Ga", "Ga", "O", "O", "O", "O", "Ga", "Ga", "Ga", "Ga", "O", "O", "O", "O", "O", "O", "O", "O", "Ga", "Ga", "Ga", "Ga", "O", "O", "O", "O", "Ga", "Ga", "Ga", "Ga", "O", "O", "O", "O", "O", "O", "O", "O", "Ga", "Ga", "Ga", "Ga", "O", "O", "O", "O", "Ga", "Ga", "Ga", "O", "Ga", "O", "O", "O", "O", "O", "Ga", "Zr", "O", "Zr", "O", "O", "Zr", "Zr", "Ga", "O", "Zr", "Zr", "Zr", "Zr", "Zr", "Zr", "Zr", "Zr", "Zr", "Zr", "Zr", "Zr", "Zr", "Zr", "Zr", "Zr"], "cartesian_positions_angstrom": [[-0.55, 2.248, -18.027], [-2.046, 5.043, -17.246], [-5.071, 4.922, -16.87], [-3.533, 2.153, -16.986], [-5.477, 2.878, -16.203], [-3.313, 4.019, -15.79], [-0.801, 5.139, -15.454], [-0.584, 1.395, -15.179], [-3.428, 0.72, -14.647], [-4.424, 3.42, -14.155], [-0.354, 2.976, -13.708], [-1.421, 4.612, -13.414], [-5.157, 0.339, -13.056], [-2.967, 3.322, -12.804], [-4.629, 1.555, -11.052], [-1.377, 4.39, -11.109], [-1.503, 1.747, -10.936], [-3.08, 2.889, -10.938], [-4.6, 4.142, -10.833], [-0.015, 2.94, -10.701], [-1.484, 0.118, -10.046], [-4.558, 5.796, -10.0], [-3.009, 0.048, -9.015], [-6.075, 0.076, -8.965], [-3.036, 2.914, -8.93], [-0.017, 2.917, -8.82], [-4.534, 2.94, -7.854], [-1.558, 2.936, -7.831], [-3.034, 5.761, -7.046], [0.0, 5.746, -7.037], [-4.545, 4.553, -6.984], [-1.528, 4.547, -6.961], [-4.545, 1.349, -6.878], [-1.533, 1.341, -6.868], [-3.038, 0.162, -5.038], [0.005, 0.16, -5.047], [-3.038, 2.77, -4.931], [0.0, 2.77, -4.931], [-1.519, 1.561, -4.864], [-4.557, 1.561, -4.864], [-3.038, 4.38, -4.054], [0.0, 4.38, -4.054], [-1.519, 4.423, -3.02], [-4.557, 4.423, -3.02], [-1.519, 1.426, -2.931], [-4.557, 1.426, -2.931], [0.0, 1.469, -1.897], [-3.038, 1.469, -1.897], [-1.519, 4.288, -1.087], [-4.557, 4.288, -1.087], [0.0, 3.079, -1.02], [-3.038, 3.079, -1.02], [0.0, 5.69, -0.913], [-3.038, 5.69, -0.913], [-1.519, 4.504, 0.913], [-4.557, 4.504, 0.913], [-1.519, 1.308, 1.02], [-4.557, 1.308, 1.02], [0.0, 0.099, 1.087], [-3.038, 0.099, 1.087], [-1.519, 2.918, 1.897], [-4.557, 2.918, 1.897], [0.0, 2.961, 2.931], [-3.038, 2.961, 2.931], [0.0, 5.772, 3.02], [-3.038, 5.772, 3.02], [-4.557, 0.006, 4.054], [-1.519, 0.006, 4.054], [0.0, 2.826, 4.864], [-3.038, 2.826, 4.864], [-4.557, 1.616, 4.931], [-1.519, 1.616, 4.931], [-4.552, 4.226, 5.033], [-1.514, 4.225, 5.028], [-0.005, 3.045, 6.867], [-3.026, 3.046, 6.871], [0.003, 5.675, 6.955], [-3.021, 5.673, 6.952], [-4.549, 4.468, 7.019], [-1.508, 4.458, 7.028], [-3.031, 1.46, 7.873], [-0.01, 1.465, 7.878], [-4.558, 1.479, 8.894], [-4.539, 4.343, 8.925], [-1.522, 1.458, 8.943], [-1.487, 4.342, 8.961], [-3.021, 4.281, 9.955], [-6.037, 4.43, 9.98], [-4.542, 1.504, 10.856], [-3.053, 2.717, 10.909], [-1.576, 1.411, 10.92], [-6.03, 0.198, 10.931], [-3.126, 5.826, 10.996], [-5.981, 2.884, 10.998], [-1.508, 4.598, 12.66], [-4.495, 1.189, 12.831], [-0.584, 2.992, 12.885], [-3.289, 5.361, 13.243], [-5.07, 4.317, 13.33], [-0.236, 0.318, 13.393], [-1.994, 0.437, 14.625], [-3.041, 3.928, 14.91], [-5.063, 3.554, 15.407], [-1.971, 2.266, 15.499], [-5.052, 0.804, 15.972], [-0.739, 3.841, 16.6], [-2.572, 5.022, 16.861], [-0.744, 2.283, 18.252], [-3.806, 1.989, 18.102], [-5.522, 4.965, 18.249], [-4.77, 0.701, 20.937], [-3.05, 3.648, 20.132], [-1.742, 0.326, 20.121], [-5.929, 3.642, 21.031], [-4.43, 2.176, 23.588], [-2.815, 5.056, 22.888], [-1.481, 2.067, 22.755], [-5.77, 5.021, 23.756], [-3.853, 0.54, 26.224], [-2.215, 3.653, 25.403], [-0.818, 1.108, 25.692], [-4.975, 3.408, 26.354]]}}], "notes_on_the_results": {"notes": ["in cell 1 one or more of the contact's atoms have at least four O neighbours, as in their oxide, which the mixed layer's thickness can miss; the barrier is that of this reacted interface", "in cell 1 the two interfaces together hold much more O than the semiconductor's formula gives, as the search could add and remove atoms; a real contact with less O to draw on could have another barrier", "at electron barriers under 0.31 eV the Fermi level is inside r²SCAN's own conduction band, whose electrons may hold the barrier up", "in its cell the two crystals have mixed, so the interface isn't abrupt: the barrier there is that of the mixed layer found, and not of the contact's own crystal and face, and the interface energy includes the heat of that reaction, as far as this thin cell and short search let it go", "the search could add or remove atoms at the chemical potentials given, as if from a reservoir, and the interface energy includes what that gained; had the two crystals been their only source, with pure elements left over, the same cells would give −3.58 J/m², or less if those elements reacted in turn", "the valence edge is the highest level on the k-mesh, without spin–orbit coupling, so the gap and the hole barrier may be a little over this method's converged values"]}, "run_times": ["structure search with the learned potential PET-MAD (122 atoms): 609 s on 16 vCPUs (AMD EPYC).", "r²SCAN relaxation (122 atoms): 226 s on 16 vCPUs (Intel Xeon).", "r²SCAN single point (122 atoms): 765 s on 16 vCPUs (AMD EPYC)."]}